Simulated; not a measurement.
{"formula": "Ca3BiTe4", "space_group": "I4/mmm", "property": "magnetic ground state among collinear orders", "method": {"name": "r²SCAN+rVV10", "program": "dft", "known_error": "On metals with no moment on V to Ni or in an f shell in our tests, it told rightly whether a magnet has a net moment or is an antiferromagnet in 4 of 7, gave moments to 7 of 18 that have no magnetic order, and made weak magnets' moments several times too large. Its competing phases and elements may have used any of our builds. Put on one zero, their energies agreed within 0.13 meV per atom in nine of ten, but about one magnetic run in fifty ended in another state."}, "notes": ["The values leave out spin–orbit coupling."], "values": {"magnetic_order": "none", "kind_of_order_is_decided_in_this_method": true, "net_moment_μB_per_formula_unit": 0.0}, "structure": {"cell": {"a": 6.434, "c": 12.635}, "sites": [["Ca", "2a", 0, 0, 0], ["Ca", "4d", 0, 0.5, 0.25], ["Bi", "2b", 0, 0, 0.5], ["Te", "4c", 0, 0.5, 0], ["Te", "4e", 0, 0, 0.251]], "relaxed_in": "r²SCAN+rVV10", "starting_structure": "a calculated one from the Alexandria database"}, "ground_state": {"method": "r²SCAN+rVV10", "program": "dft", "energy_above_hull_meV_per_atom": 84}, "notes_on_the_results": {"notes": ["No moments survive from a start with parallel spins."]}}